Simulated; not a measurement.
{"formula": "In6MoO12", "space_group": "R-3", "property": "point defect", "of": {"defect": "interstitial H"}, "method": {"name": "DD-RSH-CAM supercell at one k-point, with the atoms held where r²SCAN left them after a search in PBEsol, and corrected for its size", "program": "VASP 6.6.1, with our DFT code for the band gap and the permittivities, and pydefect 0.10.1 for the correction", "known_error": "Hydrogen's levels were 0.13 eV from measured ones on average in eight semiconductors, though in wide gaps it came out deep where a shallow state is also seen."}, "notes": ["Charges from +1 to −1 were calculated, in a supercell of 76 atoms whose images lie 9.5 Å apart. There, at one mean-value k-point, away from Γ, VASP relaxed twelve defect structures with PBEsol, and then, with r²SCAN, the best at each charge that the defect held. A relaxation stops, often at its first step in the second functional, once it is predicted to gain under 4 meV more in the first or 8 meV in the second, and that gain is counted. One that runs out of steps may have up to 50 meV left. The size correction (after Kumagai and Oba) uses a static permittivity of 21 to 99 by axis.", "VASP then ran DD-RSH-CAM on three of the defect's structures and on the perfect cell, with the atoms held. Those are the states that were stable in r²SCAN or might become so, and the hybrid hasn't tested any other charge. The valence-band top is the perfect cell's highest level, moved by r²SCAN's step from its k-point to the true top, and the gap of 4.5 eV is DD-RSH-CAM's by our DFT code. DD-RSH-CAM's share of exact exchange falls from 100% at short range to 19% at long range, which is the inverse of the crystal's electronic permittivity, and is half way between at 0.3 Å. Where a band edge is made of d levels whose shell isn't full, DD-RSH-CAM's gap can be far too wide: by 1 to 3 eV in the monoxides from MnO to NiO (Liu et al., 2020, J. Phys.: Condens. Matter 32, 015502). In our tests it is 0.7 eV too wide in TiO₂, whose shell is empty, and in LiCoO₂, whose cobalt has no moment, it is 6.5 eV where HSE06 gives 4.2.", "Only its likeliest places were calculated, so a lower one may have been missed. Only the nearest neighbours are listed, so longer bonds may be left out.", "The remaining notes are on the crystal's structure and ground state.", "The gap in r²SCAN is typically 20 to 30% too narrow, by our tests."], "caution": "Some of these results are doubtful; see the notes after them.", "structure": {"cell": {"a": 9.508, "c": 8.951}, "sites": [["In", "18f", 0.0336, 0.2497, 0.6445], ["Mo", "3a", 0, 0, 0], ["O", "18f", 0.0172, 0.1768, 0.8814], ["O", "18f", 0.0195, 0.2187, 0.3946]], "relaxed_in": "r²SCAN", "starting_structure": "a calculated one from the Alexandria database"}, "values": {"host_band_gap_eV": 4.51, "stable_charges": null, "transition_levels": [{"charges": "+1/0", "above_valence_band_eV": null, "below_conduction_band_eV": null}]}, "ground_state": {"method": "r²SCAN", "program": "our DFT code", "energy_above_hull_meV_per_atom": 32, "magnetic_order": "none"}, "notes_on_the_results": {"notes": ["The study in r²SCAN has these doubts. An electron traps itself beside it by 0.66 eV, and in the perfect crystal by 0.64 eV, so the defect hardly binds it, and the energy and levels at a charge of 0 aren't counted. The hybrid ran only on its structures, so a level beside a charge of 0 isn't settled here either.", "As the Fermi level rises through the gap, the defect's charge seems to go from +1 to 0. (+1/0) isn't settled, and came out 3.39 eV above the valence-band top and 1.12 eV below the conduction-band bottom. No negative state was found to be stable in the gap (but no starting structure put a second electron into the first one's distortion).", "Counting from the valence-band top, the study from r²SCAN's energies, in HSE06's gap of 3.7 eV, has (+1/0) at 3.01 eV. That puts (+1/0) 0.66 eV below HSE06's conduction-band bottom. That study's energy at a charge of 0 isn't plain r²SCAN's, whose self-interaction tends to spread a carrier. The trapped electron's energy is taken from its orbital, as calculated in the same structure without that carrier. Not all of that study's levels are settled.", "At a charge of +1, it has 1 O at 0.98 Å. At a charge of 0, with one unpaired electron and 82% of the atoms' spin on one Mo, it has 1 O at 0.98 Å.", "With self-interaction taken out, the study in r²SCAN traps an electron 0.66 eV from the conduction-band bottom, at a charge of 0. Methods can differ by half an eV or more on such a carrier, even on one structure."]}, "run_times": {"this_property": ["Our DFT code, r²SCAN DFPT permittivity and Born charges with their ground state (19 atoms, 81 k-points, further k-points of its own for the field's response): 20 s on 16 vCPUs (AMD EPYC).", "Our DFT code, RPA@r²SCAN dielectric matrix at one q-point with its ground state (19 atoms, 4 k-points, 974 empty bands, 150 eV screening cutoff): 18 s on 16 vCPUs (AMD EPYC).", "Our DFT code, DD-RSH-CAM single point (19 atoms, 54 k-points): 71 s on 16 vCPUs (AMD EPYC).", "Our DFT code, DD-RSH-CAM's screened stand-in single point with band energies (19 atoms, 54 k-points, bands at 3 k-points): 75 s on 16 vCPUs (AMD EPYC).", "Our DFT code, r²SCAN single point (19 atoms, 54 k-points): 9 s on 4 vCPUs (Intel Xeon 6975P-C).", "Our DFT code, HSE06 single point with band energies (19 atoms, 54 k-points, bands at 3 k-points): 57 s on 16 vCPUs (AMD EPYC).", "Our DFT code, r²SCAN single point with band energies (19 atoms, 100 k-points, bands at 4 k-points): 5 s on 16 vCPUs (Intel Xeon).", "Our DFT code, r²SCAN DFPT Γ-point phonons, permittivity and Born charges with their ground state (19 atoms, 81 k-points, further k-points of its own for the field's response): 62 s on 16 vCPUs (AMD EPYC).", "Our DFT code, r²SCAN DFPT Γ-point phonons with their ground state (19 atoms, 275 k-points): 84 s on 16 vCPUs (AMD EPYC).", "pydefect, finite-size charge corrections, 22 runs: 2 to 4 s each on 4 vCPUs, summing to 54 s.", "Its runs, timed or not, include those on the perfect crystal, and the semilocal search for the defect's structures."]}}